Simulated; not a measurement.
{"formula": "BaSi2O5", "space_group": "C2/c", "property": "point defect", "of": {"defect": "F on O's site", "site": ["O", "8f", 0.2297, 0.0072, 0.9061]}, "method": {"name": "HSE06 supercell at one k-point, with the atoms held where r²SCAN left them after a search in PBEsol, and corrected for its size", "program": "VASP 6.6.1, with our DFT code for the band gap and the permittivities, and pydefect 0.10.1 for the correction", "known_error": "Twenty donors' levels were 0.13 eV from measured ones on average, but the eight deeper than 0.1 eV were 0.3 off and the worst 1.2."}, "notes": ["Only the nearest neighbours are listed, so longer bonds may be left out.", "The remaining notes are on the crystal's structure and ground state.", "The gap in r²SCAN is typically 20 to 30% too narrow, by our tests."], "caution": "Some of these results are doubtful; see the notes after them.", "structure": {"cell": {"a": 23.231, "b": 4.657, "c": 13.655, "beta": 97.53}, "sites": [["Ba", "4a", 0, 0, 0], ["Ba", "8f", 0.1638, 0.4523, 0.4362], ["Si", "8f", 0.0664, 0.1069, 0.7711], ["Si", "8f", 0.1022, 0.4116, 0.1504], ["Si", "8f", 0.237, 0.3758, 0.1795], ["O", "4e", 0, 0.77, 0.25], ["O", "8f", 0.0705, 0.4665, 0.5498], ["O", "8f", 0.0693, 0.1217, 0.1807], ["O", "8f", 0.0864, 0.0064, 0.3789], ["O", "8f", 0.1077, 0.3792, 0.7476], ["O", "8f", 0.1687, 0.322, 0.1355], ["O", "8f", 0.2297, 0.0072, 0.9061], ["O", "8f", 0.2369, 0.4354, 0.7806]], "relaxed_in": "r²SCAN", "starting_structure": "a measured one from the Crystallography Open Database"}, "values": {"host_band_gap_eV": 6.57, "stable_charges": [1, -1], "transition_levels": [{"charges": "+1/-1", "above_valence_band_eV": 4.98, "below_conduction_band_eV": 1.59}]}, "ground_state": {"method": "r²SCAN", "program": "our DFT code", "energy_above_hull_meV_per_atom": 0, "magnetic_order": "none"}, "notes_on_the_results": {"notes": ["Charges from +1 to −1 were calculated, in a supercell of 96 atoms whose images lie 9.3 Å apart. There, at one mean-value k-point, away from Γ, VASP relaxed 13 defect structures with PBEsol, and then, with r²SCAN, the best at each charge that the defect held. A relaxation stops, often at its first step in the second functional, once it is predicted to gain under 4 meV more in the first or 8 meV in the second, and that gain is counted. One that runs out of steps may have up to 50 meV left. The size correction (after Kumagai and Oba) uses a static permittivity of 6.7 to 9.2 by axis. Of three sites it is on the one that is lowest at a charge of +1, by 1.52 and 1.64 eV in PBEsol. Its other charges were started only there, and on another site its levels may differ. Of the eight sites that O has, only three were calculated.", "VASP then ran HSE06 on three of the defect's structures and on the perfect cell, with the atoms held. Those are the states that were stable in r²SCAN or might become so, and the hybrid hasn't tested any other charge. The valence-band top is the perfect cell's highest level, moved by r²SCAN's step from its k-point to the true top, and the gap of 6.6 eV is HSE06's by our DFT code.", "As the Fermi level rises through the gap, the defect's charge goes from +1 to −1. (+1/−1) lies 4.98 eV above the valence-band top and 1.59 eV below the conduction-band bottom. It takes more than one electron at once (negative U), and there the charge 0 lies 0.62 eV higher.", "Counting from the valence-band top, the study from r²SCAN's energies, in the same gap, has (+1/−1) at 4.95 eV.", "At a charge of +1, it has 1 Si at 1.62 Å, where O had 1 Si at 1.58 Å, and lies 0.3 Å off the site. At a charge of −1, it has 3 Ba at 2.55 to 2.83 Å, 4 O at 2.65 to 2.99 Å and 1 Si at 2.78 Å, where O had 1 Si at 1.58 Å and 2 Ba at 2.69 to 3.00 Å (of which 1 Si is now 3.11 Å away), and lies 1.6 Å off the site.", "HSE06 often makes so wide a gap too narrow, by a few tenths of an eV or, in the widest, by over 2 eV, so levels may lie further from one edge or both than is given, and one just inside the true gap may be missed.", "Another form of this crystal is 5 meV per atom lower, so this one may be unstable to a distortion that this supercell can't hold."]}, "run_times": {"this_property": ["Our DFT code, r²SCAN single point (48 atoms, 15 k-points): 13 s on 16 vCPUs (AMD EPYC).", "Our DFT code, HSE06 single point (48 atoms, 10 k-points): 2.6 min on 32 vCPUs (AMD EPYC).", "Our DFT code, r²SCAN single point with band energies (48 atoms, 48 k-points, bands at 4 k-points): 21 s on 16 vCPUs (AMD EPYC).", "Our DFT code, r²SCAN DFPT Γ-point phonons, permittivity and Born charges with their ground state (48 atoms, 15 k-points, further k-points of its own for the field's response): 2.3 min on 16 vCPUs (AMD EPYC).", "pydefect, finite-size charge corrections, 14 runs: 2 to 4 s each on 4 vCPUs, summing to 33 s.", "Its runs, timed or not, include those on the perfect crystal, and the semilocal search for the defect's structures."]}}